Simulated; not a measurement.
{"formula": "Pd2P2O7", "space_group": "C2/c", "property": "refractive index and optical absorption", "method": {"name": "r²SCAN by independent particles, moved to HSE06's gap, without excitons, local fields, phonons or spin–orbit coupling", "program": "dft", "known_error": "In our tests on 54 crystals with direct gaps over 1.2 eV, it missed the refractive index measured below the gap by 3% on average, while Abbe numbers were about a quarter too high, and absorption near the edge was often only half the measured."}, "notes": ["If this gap lies between the filled and the empty d levels of Pd, excitations within that shell can absorb light far below it.", "The onsets share the error of HSE06's gap. We have no test on such crystals, and in our tests on nine compounds of Pd, Pt or Ir without moments, none an oxide, fluoride or chloride, HSE06 missed the measured gap by 0.3 eV on average, either way.", "Coordinates of k are in the reciprocal axes of the conventional cell.", "The remaining notes are on the crystal's structure and ground state.", "In our tests on compounds of Rh, Ir, Pd, Pt or Au with oxygen or a halogen, the gap in r²SCAN was typically 30 to 50% narrower than HSE06's, which may itself be too wide."], "caution": "Some of these results are doubtful; see the notes after them.", "values": {"refractive_index_at_long_wavelengths": 1.94, "electronic_permittivity": 3.77, "refractive_index_at_589_nm": 2.03, "refractive_index_at_589_nm_by_polarisation": {"perpendicular to the ab plane": 1.96, "along b": 1.99, "along a": 2.13}, "birefringence_at_long_wavelengths": 0.138, "birefringence_at_589_nm": 0.174, "abbe_number": 12, "onset_of_direct_absorption_at_1_per_μm_eV": 3.0, "onset_above_band_gap_eV": 0.14, "onset_of_direct_absorption_at_10_per_μm_eV": 3.14, "direct_absorption_at_589_nm_per_μm": 0, "efficiency_of_an_ideal_solar_cell_0.5_μm_thick_by_direct_absorption_percent": 4.4}, "structure": {"cell": {"a": 13.194, "b": 5.317, "c": 8.019, "beta": 97.72}, "sites": [["Pd", "4a", 0, 0, 0], ["Pd", "4c", 0.25, 0.25, 0], ["P", "8f", 0.1094, 0.3759, 0.2684], ["O", "4e", 0, 0.5138, 0.25], ["O", "8f", 0.1115, 0.2513, 0.0915], ["O", "8f", 0.1128, 0.1889, 0.4108], ["O", "8f", 0.1902, 0.4237, 0.788]], "relaxed_in": "r²SCAN", "starting_structure": "a calculated one from the Materials Project"}, "ground_state": {"method": "r²SCAN", "program": "dft", "energy_above_hull_meV_per_atom": 0, "magnetic_order": "none"}, "notes_on_the_results": {"notes": ["Every transition is moved up by 1.71 eV, which makes the least direct gap 2.96 eV, as in HSE06. The band gap in HSE06 is 2.87 eV, and without phonons nothing is absorbed between the two.", "The transition across r²SCAN's least direct gap, at a point near k = (0.61, 0, −0.3), is forbidden or nearly so: its Kane energy 2|p|²/m is under 0.01 eV. No transition at that point up to 3.0 eV higher has a mean Kane energy of 1 eV.", "Some polarisation reaches 1 per μm at 2.99 eV, and at 3.12 eV all of them do, a spread of 0.13 eV.", "Up to 10 eV, the mean ε₂, smoothed, has peaks of 2.2 at 3.8 eV, 2.6 at 5.8 eV and 2.5 at 8.3 eV.", "Sunlight (AM1.5G) offers 2.6 mA/cm² above the band gap of 2.87 eV, of which a film 500 nm thick on a mirror, with no reflection at its front, absorbs 1.9. With only the radiative loss of a perfect absorber with that gap, a film's efficiency would be 4.4%. That is as uncertain as the absorption near the edge.", "The shift exceeds the gap that it corrects, so the strength of the absorption near the edge is uncertain.", "The remaining notes are on the crystal's structure and ground state.", "Learned potentials relaxed some other structures of this formula and put them higher, and DFT didn't calculate them, so one may still be lower."]}, "run_times": {"this_property": ["HSE06 single point with band energies (22 atoms, 75 k-points, bands at 5 k-points): 4.2 min on 16 vCPUs (AMD EPYC).", "r²SCAN single point with independent-particle optics, 2 runs (22 atoms, 72 k-points): 35 s (1 k-point for the optics, 48 empty bands) and 22 min (82 empty bands) on 4 vCPUs (Intel Xeon).", "Together these used 2.6 vCPU-hours."]}}